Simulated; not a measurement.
{"title": "Selective deposition: Hf(NMe₂)₄ [tetrakis(dimethylamido)hafnium] on a layer of the inhibitor AcOH [acetic acid] on bare cubic TaN(100), distorted", "layer": {"each_molecule_binds_by": "AcOH → C₂H₃O₂* + ½ H₂", "molecules_in_the_full_cell": 8, "molecules_per_nm2": 5.2, "note": "The layer is taken as given here, whether or not it would form and last at a process's temperature."}, "notation": "A star marks what is bound to the surface, and an inhibitor's group is written as its formula in square brackets.", "series": [{"series": "Selective deposition: Hf(NMe₂)₄ [tetrakis(dimethylamido)hafnium] on a layer of AcOH [acetic acid] on each surface", "what_changes": "the surface"}, {"series": "Selective deposition: each precursor on a layer of AcOH [acetic acid] on bare cubic TaN(100), distorted", "what_changes": "the precursor"}, {"series": "Selective deposition: Hf(NMe₂)₄ [tetrakis(dimethylamido)hafnium] on a layer of each inhibitor on bare cubic TaN(100), distorted", "what_changes": "the inhibitor"}], "method": {"slab": "The slab was cut from the bulk crystal, with 3 atomic layers. The lowest is held at the bulk's places. The best arrangements from annealing with the learned potential PET-MAD-S were at most 0.01 eV lower in DFT. Learned potentials proposed the layer's packing. For this record DFT relaxed all but the 32 held atoms of the slab's 152 (Ta₄₈C₁₆H₂₄N₄₈O₁₆), in a periodic cell of 12.41 by 12.41 Å at 90° (1.54 nm²) that is 30 Å high. Those atoms and that height are the full layer's.", "dft": "Plane-wave PAW DFT, with a cutoff of 540 eV (around which the plane waves fade out), a 3×3 mesh of k-points centred on Γ, Gaussian smearing of 0.2 eV and a dipole correction. Each gas is one molecule in a box, at the same cutoff. Structures were converged on r²SCAN+rVV10's own forces, to 0.05 eV/Å, or at worst 0.1, unless a doubt says otherwise, by our optimiser, in which a learned potential only chooses the next point. Each energy is then a single point with a search for lower electronic states, magnetic ones included. The values in optB88-vdW and rev-vdW-DF2 are such single points on r²SCAN+rVV10's structures, and not those methods' own minima or saddles.", "search": "The structures were proposed by the potential PET-MAD (PET-MAD-S 1.6, learned from r²SCAN without spin), with D3(BJ) added. It would flatten this face, so its forces on the face's atoms were shifted to vanish at the clean slab's structure in DFT. For binding, the whole precursor was dropped on the layer from up to 30 starts, and the lowest were briefly annealed with the layer. A reaction's own start counts as bound too, unless the potential's way in to it has a hump that would hinder it. A lower start behind such a hump is noted, or listed as a reaction if it binds by over 1.8 eV. Each search's energies count from the lowest, in DFT, of a few forms of the layer alone, among them any lower one that it had itself made. These reactions were searched, unless a note says otherwise: the sort that is fastest on the clean face and up to two others, at the roomiest places that the layer leaves, and the likeliest of a few sorts of attack on the inhibitor. For each, the precursor was lowered into the layer from up to 30 starts, held with its bonds half made, and annealed. The lowest structures were climbed to saddles, or scanned along those bonds. Where the top was low, the precursor was also drawn back out by stages, to look for a higher point on its way in. DFT then converged the best path's top and its products, but didn't follow the path between them. A saddle has a negative curvature in DFT along the reacting bonds, and may have soft unstable motions besides. Where none was reached, the top is a structure that springs held, without the springs' energy, which can lie above or below the true saddle. Where the way in has a top too, the values are for the one whose free energy at 500 K is estimated to be higher, and each rate takes whichever is higher by its own method and temperature. A second learned potential also annealed some of the best structures, and its structure is used where DFT found that clearly lower. A lower pose or path, or another reaction altogether, may exist.", "states": "All of these are r²SCAN+rVV10's, unless a key names another method. An atom's number is its place in the cell, and a bonded neighbour is any atom within about 1.3 times the sum of the covalent radii, which at a saddle can be a mere contact. Energies count from the surface before the step, with any arriving gas far away. Atoms' moments are Hirshfeld's. The dipole is the whole cell's, and is positive where its positive end is on top. The room above a site is the mean distance to the inhibitors' nearest heavy atom from points 1.5, 3 and 4.5 Å above it, each counted up to 6 Å. Positions are those of the precursor and the atoms that hold it, with the vacuum along +z.", "rates": "Rates are by transition-state theory, from each named method's energies on r²SCAN+rVV10's structures, with a value for each temperature. The spread is the range of the methods' logarithms. rev-vdW-DF2 and optB88-vdW are close kin, so their agreement shows little. Gases are ideal, with their translation, rigid rotation, symmetry number and spin. Estimated vibrations come from a rule of ours, which turns a gas's rigid motions into soft vibrations and is fitted to calculated ones, so their prefactors are only typical ones. On 919 calculated states, most of them outside that fit, it misses the free energy's thermal part by 12% on average (about 13-fold in a rate at 280 °C), and by far more with bulky ligands, so it's shifted to match a like calculated state where there is one. For a bulky precursor that is bonded or reacting on an insulator's layer, that shift instead comes from fits of ours to how tightly its structure is held, made on about 4,000 calculated states. With each face left out in turn, they miss those states' thermal part by 5% on average (about threefold in a rate at 250 °C). They're less sure in the most crowded states, and at a top that is no saddle. On a conductor's layer the same fits are used, and are less sure, since they were made on insulators. They're corrected there by half of their mean miss on the clean face, for that precursor or else for others. Every site is taken to cover 0.2 nm², to match the calculated one, to ignore its neighbours and to trap each molecule that strikes it while it's empty. Desorption follows from that by detailed balance. “At once” marks a constant over kT/h, about 10¹³ s⁻¹, where this theory fails and no spread is given. A reaction's rate is how fast an unreacted site is converted for good, if that were its only reaction. A product can fall back until its by-product leaves, or until a further step uses it up, which is assumed to take a second. Only the time that a site spends unreacted is counted, so a rate can exceed that step's. An H atom that splits off an arriving molecule on a metal is assumed not to return. The rate includes the wait for a molecule, so it can't exceed the collisions, and methods that all reach that limit may still differ on the barrier. Tunnelling, other conformers and a weakly bound molecule's free gliding are left out, so the spread isn't the whole error. These are single steps on an ideal face, and not rates of growth."}, "known_errors": ["This method's transition states missed our check against measurements: r²SCAN+rVV10 put 18 of 19, mostly of small molecules on silicon and metals, lower against the gas than experiments do, and was off by 0.38 eV on average (76% of their mean size, or 3.7 decades in a rate at 250 °C), and rev-vdW-DF2 by 0.30 eV (59%). A second check judged r²SCAN+rVV10's mean errors by pass marks that we fixed beforehand. Its measurements are mostly of small molecules, and its desorptions mostly of weakly bound ones, near 200 K. The 55 free-energy barriers to desorption from metals were 22% off, mostly too high, which passes, but is no better than guessing one value for all (rev-vdW-DF2 was 30% off, mostly too low, and misses). Without Au and Ag r²SCAN+rVV10's error is 32%, which would miss. The 31 on bare oxides and graphite were 18% off, which passes (rev-vdW-DF2 was 29% off, and misses). The 20 prefactors of desorption were 1.5 decades off, mostly too high, which only just passes, but is no better than guessing one value for all. The 16 free-energy barriers to a first reaction on metals were 26% off, mostly too low, which misses (rev-vdW-DF2 was 26% off, mostly too low, and misses). The 14 free-energy barriers to a layer's decomposition on metals were 51% off, mostly too high, which misses, and is no better than guessing one value for all (rev-vdW-DF2 was 50% off, and misses). The worst was four times too high, in a perfect layer that left its fragments no free site, and 3 more layers gave no value. The 10 chances that a precursor reacts at a collision were 4.2 decades off, too high in 8, which misses, and is no better than guessing one value for all (rev-vdW-DF2 was 4.0 decades off, too high in 8, and misses). About half of those references are our estimates from the dose that saturates a face, whereas the calculation is for its best site. The 12 chances that H₂ or CH₄ reacts at a collision with a metal were 1.6 decades off, too high in 12, which passes (rev-vdW-DF2 was 1.0 decades off, too high in 10, and passes). The 43 full layers' densities were 27% off, which misses. On metals the outcome was right for 42 of 43 molecules that react on heating, and 18 of 27 that leave whole, which misses. Another 5 of its slowest cases hadn't ended. No rate was checked for a precursor of Mo, Ru or Hf, on a native oxide, or for any precursor on a layer.", "The layer is one packing in a small periodic cell, on an ideal slab, and a missing molecule repeats in every cell. A real layer has a range of gaps, and boundaries and dirt, and can spread aside to make room. A co-reactant can also change it, as by hydrolysing a silane's remaining ligands. So these numbers don't say whether a real film grows. No barrier in a layer has been checked against a measurement.", "Forty cases on layers were searched again, from another seed and with twice the effort. In r²SCAN+rVV10, 76 bound states moved by 0.06 eV on average (5% of the binding), and three were lower by 0.2 to 0.9 eV. 126 reactions' tops moved by 0.15 eV (13% of their mean distance from the gas's level): 12 were lower by 0.2 to 1.3 eV, and 14 higher by 0.2 to 1.0. So the fastest rate at 250 °C moved over a hundredfold on 17 of 75 faces. Both searches share their potentials and their rules for sites, and can miss the same path.", "Outside the rates, energies are electronic ones, extrapolated to no smearing, with no zero-point, thermal or entropy terms and no spin–orbit coupling. They hold for this slab and coverage, and the slab's size wasn't varied for this case.", "These are calculated steps on ideal slabs, and no forecast of whether or where a film grows, even where the methods agree. A rule that we built on such steps called 22 of 50 published cases of selective deposition rightly (44%), where always saying “no selectivity” gets 25.", "The TaN(100) slab isn't in its lowest form. The values here count from the slab as it was prepared, unless they say otherwise. We didn't test whether a state has taken a lower form.", "Our TaN(100) has only three planes, which may be too few. "], "doubts": ["Real cubic TaN has vacancies. This perfect, thin slab distorts, which lifts one top N in four and lowers the energy by about 0.17 eV for each top Ta. That pattern is this cell's, not a measured one, and an adsorbate can change it."], "on_the_full_layer": {"the_layer_alone": {"room_above_the_roomiest_site_Å": 2.0, "work_function_eV": 2.17, "dipole_e_Å": 0.97}, "binding": {"value": {"quantity": "adsorption energy of the whole precursor, which is negative where it binds", "eV": {"r²SCAN+rVV10": -0.61, "optB88-vdW": -0.73, "rev-vdW-DF2": -0.39}, "agreement": "The slab's 3 methods with dispersion agree on the sign, and span 0.34 eV, or 56% of r²SCAN+rVV10's value."}, "held_by": "no bond or hydrogen bond, going by distances", "shortest_distances_Å": {"its Hf to an inhibitor's H": 2.92}, "height_of_its_Hf_above_the_undisturbed_layer's_highest_heavy_atom_Å": 3.0, "bader_charge_of_the_bound_molecule_e": 0.03}, "reactions": [{"sort": "scission of one of its C–H bonds on the face's metal atoms", "equation": "Hf(NMe₂)₄ → C₈H₂₃HfN₄* + H*, by C–H scission, on the face's metal atoms", "outcome": "DFT converged a saddle, which in the learned potential leads from the whole precursor to the products. On the way in between the inhibitors, the potential found no hump that lay above both its own top of the reaction and a level 1.1 eV under the gas.", "doubts": ["Some of these results are doubtful; see the notes after them."], "values": [{"quantity": "energy of the saddle, from the layer and the gas apart", "eV": {"r²SCAN+rVV10": 2.24, "optB88-vdW": 1.99, "rev-vdW-DF2": 2.44}, "agreement": "The slab's 3 methods with dispersion agree on the sign, and span 0.45 eV, or 20% of r²SCAN+rVV10's value."}, {"quantity": "barrier, from the bound precursor to the saddle", "eV": {"r²SCAN+rVV10": 2.85, "optB88-vdW": 2.72, "rev-vdW-DF2": 2.83}, "agreement": "The slab's 3 methods with dispersion span 0.13 eV, or 5% of r²SCAN+rVV10's value."}, {"quantity": "that top less the same reaction's on the clean face, each from its own reactants apart, in its own cell and at its own best site, which needn't be the same one", "eV": {"r²SCAN+rVV10": 6.02, "optB88-vdW": 5.2, "rev-vdW-DF2": 5.42}, "agreement": "The slab's 3 methods with dispersion agree on the sign, and span 0.82 eV, or 14% of r²SCAN+rVV10's value."}, {"quantity": "reaction energy with all the products on the surface, from the layer and the gas apart", "eV": {"r²SCAN+rVV10": 1.91, "optB88-vdW": 1.72, "rev-vdW-DF2": 2.12}, "agreement": "The slab's 3 methods with dispersion agree on the sign, and span 0.40 eV, or 21% of r²SCAN+rVV10's value."}], "states": [{"state": "the reaction's top", "energy_eV": 2.24, "lengths_Å": {"C154–H158": 1.91, "H158–Ta77": 1.81, "C154–Ta77": 3.69}, "height_of_its_Hf_above_the_undisturbed_layer's_highest_heavy_atom_Å": 2.1, "bonded_neighbours_Å": {"Ta77": "H158 1.81, N89 2.12, N92 2.22, N96 2.24, N93 2.27, N61 2.56, O134 2.16", "C154": "H157 1.08, H159 1.09, N155 1.37, Hf153 2.45", "H158": "Ta77 1.81"}, "bader_charges_e": {"Ta77": 2.21, "C154": 0.28, "H158": -0.27}, "moments_muB": {"cell": 0.92, "Ta77": 0.12, "C154": 0.32, "H158": 0.01}, "work_function_eV": 2.63, "dipole_e_Å": 0.57}, {"state": "the products on the surface", "energy_eV": 1.91, "lengths_Å": {"C154–H158": 4.09, "H158–Ta77": 1.74, "C154–Ta77": 5.13}, "height_of_its_Hf_above_the_undisturbed_layer's_highest_heavy_atom_Å": 3.4, "bonded_neighbours_Å": {"Ta77": "H158 1.74, N92 2.06, N96 2.18, N93 2.19, N89 2.30, N61 2.65, O134 2.13", "C154": "H159 1.08, H157 1.09, N155 1.37", "H158": "Ta77 1.74"}, "bader_charges_e": {"Ta77": 2.42, "C154": 0.36, "H158": -0.35}, "moments_muB": {"cell": 1.0, "Ta77": 0.0, "C154": 0.51, "H158": 0.0}, "work_function_eV": 2.24, "dipole_e_Å": 0.92}], "notes_on_the_results": {"doubts": ["Its product has a HfC₈H₂₃N₄ with no bond to the face or the layer. Whether that would stay wasn't calculated.", "The single point of the reaction's top lies 0.13 eV below the run that made its structure, so the two are probably in different electronic states."]}}, {"sort": "scission of its Hf–NMe₂ bond", "equation": "Hf(NMe₂)₄ → Hf(NMe₂)₃* + NMe₂*"}, {"sort": "an attack at the O that anchors the inhibitor, with a ligand going to the face's Ta", "equation": "[C₂H₃O₂]* + Hf(NMe₂)₄ → NMe₂* + [C₂H₃O₂]Hf(NMe₂)₃*", "outcome": "DFT converged a saddle.", "doubts": ["Its way in between the inhibitors wasn't followed all the way from the gas, and may have a higher point.", "Some of these results are doubtful; see the notes after them."], "values": [{"quantity": "energy of the saddle, from the layer and the gas apart", "eV": {"r²SCAN+rVV10": 1.59, "optB88-vdW": 1.57, "rev-vdW-DF2": 2.0}, "agreement": "The slab's 3 methods with dispersion agree on the sign, and span 0.43 eV, or 27% of r²SCAN+rVV10's value."}, {"quantity": "barrier, from the bound precursor to the saddle", "eV": {"r²SCAN+rVV10": 2.19, "optB88-vdW": 2.29, "rev-vdW-DF2": 2.38}, "agreement": "The slab's 3 methods with dispersion span 0.19 eV, or 9% of r²SCAN+rVV10's value."}, {"quantity": "reaction energy with all the products on the surface, from the layer and the gas apart", "eV": {"r²SCAN+rVV10": 0.25, "optB88-vdW": 0.17, "rev-vdW-DF2": 0.6}, "agreement": "The slab's 3 methods with dispersion agree on the sign, and span 0.43 eV, or 172% of r²SCAN+rVV10's value."}], "states": [{"state": "the reaction's top", "energy_eV": 1.59, "lengths_Å": {"Hf153–O142": 2.11, "N155–Ta68": 2.3, "Hf153–N155": 2.83, "O142–Ta68": 4.63}, "height_of_its_Hf_above_the_undisturbed_layer's_highest_heavy_atom_Å": 1.1, "bonded_neighbours_Å": {"Ta68": "N95 2.12, N96 2.15, N84 2.20, N155 2.30, N83 2.35, N52 2.39", "O142": "C140 1.28, Hf153 2.11", "Hf153": "N182 2.01, N173 2.05, N164 2.06, O142 2.11, H157 2.14, C154 2.81", "N155": "C154 1.44, C156 1.48, Ta68 2.30"}, "bader_charges_e": {"Ta68": 2.13, "O142": -1.3, "Hf153": 2.45, "N155": -1.19}, "work_function_eV": 2.61, "dipole_e_Å": 0.61}, {"state": "the products on the surface", "energy_eV": 0.25, "lengths_Å": {"Hf153–O142": 2.02, "N155–Ta68": 2.02, "Hf153–N155": 4.71, "O142–Ta68": 5.03}, "height_of_its_Hf_above_the_undisturbed_layer's_highest_heavy_atom_Å": 1.9, "bonded_neighbours_Å": {"Ta68": "N155 2.02, N84 2.15, N83 2.15, N96 2.23, N95 2.31, N52 2.46", "O142": "C140 1.30, Hf153 2.02", "Hf153": "N182 2.00, N173 2.02, N164 2.02, O142 2.02, C183 2.79", "N155": "C154 1.44, C156 1.45, Ta68 2.02"}, "bader_charges_e": {"Ta68": 2.21, "O142": -1.3, "Hf153": 2.44, "N155": -1.18}, "work_function_eV": 1.68, "dipole_e_Å": 1.4}], "positions_Å": {"the reaction's top": "N52 4.67 1.42 8.15; Ta68 4.52 1.67 10.52; N83 6.19 0.02 10.36; N84 6.22 3.07 10.39; N95 3.21 0.01 10.53; N96 2.98 3.16 10.65; C140 4.71 4.91 13.62; O142 5.36 4.11 14.37; Hf153 4.54 2.53 15.50; C154 5.84 1.52 13.22; N155 4.47 1.62 12.83; C156 3.77 0.48 13.46; H157 6.08 1.61 14.33; H158 6.22 0.52 13.02; H159 6.46 2.30 12.77; H160 3.31 -0.17 12.73; H161 2.98 0.81 14.15; H162 4.46 -0.14 14.03; C163 6.01 0.19 16.90; N164 4.75 0.71 16.45; C165 3.67 -0.21 16.75; H166 6.27 -0.76 16.40; H167 6.82 0.90 16.70; H168 6.01 -0.01 17.98; H169 3.67 -0.48 17.82; H170 3.75 -1.15 16.18; H171 2.71 0.24 16.52; C172 5.84 4.82 17.24; N173 5.29 3.47 17.16; C174 5.20 2.95 18.52; H175 5.94 5.26 16.26; H176 6.83 4.82 17.73; H177 5.19 5.48 17.85; H178 4.77 1.95 18.52; H179 6.20 2.90 18.99; H180 4.59 3.60 19.15; C181 1.84 3.17 16.90; N182 2.57 2.90 15.68; C183 1.76 3.12 14.50; H184 0.95 2.52 16.98; H185 2.46 2.99 17.78; H186 1.48 4.21 16.94; H187 2.34 2.96 13.59; H188 0.89 2.47 14.46; H189 1.39 4.14 14.47"}, "notes_on_the_results": {"doubts": ["Its saddle wasn't followed down to the reactants and the products."]}}], "not_searched": ["The clean face's reaction Hf(NMe₂)₄ → C₈H₂₃HfN₄* + H*, by C–H scission, with the H going to the face's N wasn't searched here."], "rates": {"celsius": [150, 250, 350], "gas_pressure_Pa": 10, "log10_collisions_with_a_site_per_second": [4.1, 4.1, 4.0], "the_whole_molecule": {"vibrations": "estimated", "entropy_of_adsorption_J_per_mol_K_at_250_C_and_1_bar": -215, "desorption": {"log10_rate_constant_per_second": {"r²SCAN+rVV10": ["at once", "at once", "at once"], "rev-vdW-DF2": ["at once", "at once", "at once"], "optB88-vdW": [11.8, "at once", "at once"]}}, "log10_share_of_sites_taken_if_it_did_not_react": {"r²SCAN+rVV10": [-9.0, -10.2, -11.0], "rev-vdW-DF2": [-11.7, -12.4, -12.8], "optB88-vdW": [-7.6, -9.1, -10.1], "spread": [4.1, 3.3, 2.7]}}, "reactions": [{"equation": "Hf(NMe₂)₄ → C₈H₂₃HfN₄* + H*, by C–H scission, on the face's metal atoms", "note": "By r²SCAN+rVV10 at 150 °C its H could return within a second, so its rate holds only if that H is carried off.", "vibrations": "estimated", "over_its_transition_state_from_the_bound_molecule": {"log10_prefactor_per_second_at_250_C": 11.1, "log10_rate_constant_per_second": {"r²SCAN+rVV10": [-21.3, -15.1, -10.9], "rev-vdW-DF2": [-21.0, -14.9, -10.7], "optB88-vdW": [-19.7, -13.8, -9.8], "spread": [1.6, 1.3, 1.1]}}, "log10_rate_per_site_per_second_if_it_were_the_only_reaction": {"r²SCAN+rVV10": [-30.3, -25.4, -21.9], "rev-vdW-DF2": [-32.7, -27.3, -23.5], "optB88-vdW": [-27.3, -22.9, -19.9], "spread": [5.4, 4.4, 3.6]}}, {"equation": "Hf(NMe₂)₄ → Hf(NMe₂)₃* + NMe₂*"}, {"equation": "[C₂H₃O₂]* + Hf(NMe₂)₄ → NMe₂* + [C₂H₃O₂]Hf(NMe₂)₃*, where the inhibitor's group is in square brackets", "vibrations": "estimated", "over_its_transition_state_from_the_bound_molecule": {"log10_prefactor_per_second_at_250_C": 8.8, "arrhenius_activation_energy_eV_at_250_C": {"r²SCAN+rVV10": 2.16, "rev-vdW-DF2": 2.35, "optB88-vdW": 2.26}, "log10_rate_constant_per_second": {"r²SCAN+rVV10": [-16.9, -12.0, -8.7], "rev-vdW-DF2": [-19.2, -13.9, -10.2], "optB88-vdW": [-18.1, -13.0, -9.5], "spread": [2.3, 1.9, 1.5]}}, "log10_reverse_rate_constant_per_second": {"r²SCAN+rVV10": [-5.3, -2.1, 0.0], "rev-vdW-DF2": [-6.1, -2.7, -0.5], "optB88-vdW": [-6.1, -2.8, -0.5], "spread": [0.8, 0.7, 0.5]}, "log10_chance_that_a_colliding_molecule_reacts_before_it_leaves": {"r²SCAN+rVV10": [-30.1, -26.4, -24.1], "rev-vdW-DF2": [-35.0, -30.3, -27.2], "optB88-vdW": [-29.9, -26.2, -23.7], "spread": [5.1, 4.1, 3.5]}, "log10_rate_per_site_per_second_if_it_were_the_only_reaction": {"r²SCAN+rVV10": [-26.0, -22.3, -20.0], "rev-vdW-DF2": [-30.9, -26.2, -23.2], "optB88-vdW": [-25.8, -22.1, -19.7], "spread": [5.1, 4.1, 3.5]}}]}}, "on_the_layer_with_one_molecule_missing": {"the_layer_alone": {"room_above_the_roomiest_site_Å": 3.3, "moments_muB": {"cell": 0.0}, "work_function_eV": 2.25, "dipole_e_Å": 1.0}, "binding": {"value": {"quantity": "adsorption energy of the whole precursor, which is negative where it binds", "eV": {"r²SCAN+rVV10": -1.16, "optB88-vdW": -1.27, "rev-vdW-DF2": -0.87}, "agreement": "The slab's 3 methods with dispersion agree on the sign, and span 0.40 eV, or 34% of r²SCAN+rVV10's value."}, "held_by": "no bond or hydrogen bond, going by distances", "shortest_distances_Å": {"its H to the face's Ta": 2.28}, "height_of_its_Hf_above_the_undisturbed_layer's_highest_heavy_atom_Å": 1.5, "bader_charge_of_the_bound_molecule_e": 0.05, "notes": ["In optB88-vdW the atoms' moments differ much from r²SCAN+rVV10's in the bound precursor and the layer alone.", "In rev-vdW-DF2 the atoms' moments differ much from r²SCAN+rVV10's in the bound precursor and the layer alone."]}, "reactions": [{"sort": "scission of one of its C–H bonds on the face's metal atoms", "equation": "Hf(NMe₂)₄ → C₈H₂₃HfN₄* + H*, by C–H scission, on the face's metal atoms", "outcome": "DFT converged a saddle, which in the learned potential leads from the whole precursor to the products. On the way in between the inhibitors, the potential found no hump that lay above both its own top of the reaction and a level 1.1 eV under the gas.", "values": [{"quantity": "energy of the saddle, from the layer and the gas apart", "eV": {"r²SCAN+rVV10": 0.1, "optB88-vdW": 0.01, "rev-vdW-DF2": 0.38}, "agreement": "The slab's 3 methods with dispersion agree on the sign, and span 0.37 eV, about a value near zero."}, {"quantity": "barrier, from the bound precursor to the saddle", "eV": {"r²SCAN+rVV10": 1.26, "optB88-vdW": 1.28, "rev-vdW-DF2": 1.25}, "agreement": "The slab's 3 methods with dispersion span 0.03 eV, or 2% of r²SCAN+rVV10's value."}, {"quantity": "that top less the same reaction's on the clean face, each from its own reactants apart, in its own cell and at its own best site, which needn't be the same one", "eV": {"r²SCAN+rVV10": 3.88, "optB88-vdW": 3.22, "rev-vdW-DF2": 3.36}, "agreement": "The slab's 3 methods with dispersion agree on the sign, and span 0.66 eV, or 17% of r²SCAN+rVV10's value."}, {"quantity": "reaction energy with all the products on the surface, from the layer and the gas apart", "eV": {"r²SCAN+rVV10": -0.4, "optB88-vdW": -0.53, "rev-vdW-DF2": 0.0}, "agreement": "The slab's 3 methods with dispersion span 0.53 eV, or 132% of r²SCAN+rVV10's value."}], "notes": ["In optB88-vdW the atoms' moments differ much from r²SCAN+rVV10's in the layer alone.", "In rev-vdW-DF2 the atoms' moments differ much from r²SCAN+rVV10's in the layer alone."], "states": [{"state": "the reaction's top", "energy_eV": 0.1, "lengths_Å": {"C147–H151": 1.64, "H151–Ta79": 1.78, "C147–Ta79": 2.4}, "height_of_its_Hf_above_the_undisturbed_layer's_highest_heavy_atom_Å": 1.1, "bonded_neighbours_Å": {"Ta79": "H151 1.78, N94 2.19, N95 2.25, N90 2.25, N91 2.30, N63 2.33, C147 2.40", "C147": "H152 1.10, H150 1.10, N148 1.44, Ta79 2.40", "H151": "Ta79 1.78, Ta67 2.14"}, "bader_charges_e": {"Ta79": 1.91, "C147": 0.1, "H151": -0.18}, "work_function_eV": 2.29, "dipole_e_Å": 0.89}, {"state": "the products on the surface", "energy_eV": -0.4, "lengths_Å": {"C147–H151": 2.2, "H151–Ta79": 1.74, "C147–Ta79": 2.29}, "height_of_its_Hf_above_the_undisturbed_layer's_highest_heavy_atom_Å": 1.1, "bonded_neighbours_Å": {"Ta79": "H151 1.74, N90 2.09, N95 2.16, N91 2.26, N94 2.29, C147 2.29", "C147": "H152 1.09, H150 1.10, N148 1.46, Ta79 2.29", "H151": "Ta79 1.74"}, "bader_charges_e": {"Ta79": 2.27, "C147": 0.05, "H151": -0.38}, "moments_muB": {"cell": 0.78, "Ta79": 0.0, "C147": 0.0, "H151": 0.0}, "work_function_eV": 2.51, "dipole_e_Å": 0.7}], "positions_Å": {"the reaction's top": "N63 1.50 10.65 8.08; Ta67 4.53 10.82 10.40; Ta79 1.74 10.88 10.39; Ta80 1.49 13.92 10.19; N90 0.13 9.31 10.47; N91 -0.02 12.36 10.46; N94 3.04 9.13 10.33; N95 3.15 12.62 10.32; Hf146 2.37 12.09 15.58; C147 1.59 11.05 12.78; N148 1.96 12.19 13.58; C149 1.49 13.46 13.10; H150 0.50 10.97 12.67; H151 2.87 10.96 11.75; H152 1.95 10.13 13.25; H153 2.15 13.84 12.27; H154 1.59 14.25 13.85; H155 0.44 13.44 12.79; C156 2.63 9.24 17.07; N157 1.97 10.24 16.27; C158 0.65 9.83 15.84; H159 2.78 8.30 16.51; H160 3.61 9.60 17.38; H161 2.06 8.99 17.97; H162 0.16 10.64 15.27; H163 -0.01 9.58 16.68; H164 0.67 8.96 15.16; C165 5.47 12.43 15.10; N166 4.32 12.54 15.97; C167 4.69 12.97 17.30; H168 5.18 12.14 14.09; H169 6.18 11.68 15.49; H170 6.02 13.38 15.04; H171 3.82 13.04 17.95; H172 5.41 12.28 17.77; H173 5.18 13.96 17.28; C174 1.50 14.83 16.65; N175 1.20 13.41 16.64; C176 0.09 13.10 17.51; H177 2.36 15.05 16.02; H178 0.65 15.43 16.28; H179 1.73 15.19 17.66; H180 -0.12 12.03 17.50; H181 0.29 13.39 18.55; H182 -0.83 13.62 17.20"}}, {"sort": "scission of its Hf–NMe₂ bond", "equation": "Hf(NMe₂)₄ → Hf(NMe₂)₃* + NMe₂*"}, {"sort": "an attack at the O that anchors the inhibitor, with a ligand going to the face's Ta", "equation": "[C₂H₃O₂]* + Hf(NMe₂)₄ → NMe₂* + [C₂H₃O₂]Hf(NMe₂)₃*", "outcome": "Its products didn't keep their bonds as DFT relaxed them."}], "not_searched": ["The clean face's reaction Hf(NMe₂)₄ → C₈H₂₃HfN₄* + H*, by C–H scission, with the H going to the face's N wasn't searched here."], "rates": {"celsius": [150, 250, 350], "gas_pressure_Pa": 10, "log10_collisions_with_a_site_per_second": [4.1, 4.1, 4.0], "the_whole_molecule": {"vibrations": "estimated", "entropy_of_adsorption_J_per_mol_K_at_250_C_and_1_bar": -215, "desorption": {"log10_prefactor_per_second_at_250_C": 19.1, "arrhenius_activation_energy_eV_at_250_C": {"r²SCAN+rVV10": 1.05, "rev-vdW-DF2": 0.75, "optB88-vdW": 1.15}, "log10_rate_constant_per_second": {"r²SCAN+rVV10": [6.6, 9.0, 10.6], "rev-vdW-DF2": [10.1, 11.8, 13.0], "optB88-vdW": [5.3, 8.0, 9.8], "spread": [4.8, 3.8, 3.2]}}, "log10_share_of_sites_taken_if_it_did_not_react": {"r²SCAN+rVV10": [-2.4, -4.9, -6.5], "rev-vdW-DF2": [-6.0, -7.8, -8.9], "optB88-vdW": [-1.2, -3.9, -5.7], "spread": [4.8, 3.9, 3.2]}}, "reactions": [{"equation": "Hf(NMe₂)₄ → C₈H₂₃HfN₄* + H*, by C–H scission, on the face's metal atoms", "note": "By r²SCAN+rVV10 at 150 °C its H could return within a second, so its rate holds only if that H is carried off.", "vibrations": "estimated", "over_its_transition_state_from_the_bound_molecule": {"log10_prefactor_per_second_at_250_C": 11.0, "arrhenius_activation_energy_eV_at_250_C": {"r²SCAN+rVV10": 1.12, "rev-vdW-DF2": 1.11, "optB88-vdW": 1.14}, "log10_rate_constant_per_second": {"r²SCAN+rVV10": [-2.4, 0.2, 1.9], "rev-vdW-DF2": [-2.2, 0.3, 2.0], "optB88-vdW": [-2.6, 0.0, 1.8], "spread": [0.4, 0.3, 0.2]}}, "log10_reverse_rate_constant_per_second": {"r²SCAN+rVV10": [6.7, 8.0, 8.8], "rev-vdW-DF2": [8.2, 9.1, 9.7], "optB88-vdW": [6.3, 7.6, 8.5], "spread": [1.9, 1.5, 1.2]}, "log10_chance_that_a_colliding_molecule_reacts_before_it_leaves": {"r²SCAN+rVV10": [-8.9, -8.8, -8.7], "rev-vdW-DF2": [-12.4, -11.6, -11.0], "optB88-vdW": [-7.9, -8.0, -8.0], "spread": [4.5, 3.6, 3.0]}, "log10_rate_per_site_per_second_if_it_were_the_only_reaction": {"r²SCAN+rVV10": [-4.8, -4.7, -4.6], "rev-vdW-DF2": [-8.2, -7.5, -6.9], "optB88-vdW": [-3.8, -3.9, -3.9], "spread": [4.4, 3.6, 3.0]}}, {"equation": "Hf(NMe₂)₄ → Hf(NMe₂)₃* + NMe₂*"}]}}, "run_times": ["annealing of the layer with the learned potential PET-MAD and D3(BJ), 2 runs (145 to 152 atoms): 446 to 488 s each on 16 vCPUs (AMD EPYC).", "search for the precursor's poses on the layer with the learned potential PET-MAD and D3(BJ), 2 runs (182 to 189 atoms): 1,113 to 1,220 s each on 16 vCPUs (AMD EPYC).", "search for the precursor's reaction in the layer with the learned potential PET-MAD and D3(BJ), 6 runs (182 to 189 atoms): 2,389 to 4,114 s each on 16 vCPUs (AMD EPYC, Intel Xeon).", "r²SCAN+rVV10 relaxation of a molecule in the DFT code, with the learned potential PET-MAD choosing the steps (37 atoms): 101 s on 16 vCPUs (AMD EPYC).", "r²SCAN+rVV10 single point of a molecule in the DFT code, with a search for lower electronic states (37 atoms): 54 s on 16 vCPUs (AMD EPYC).", "r²SCAN+rVV10 relaxation, with the learned potential PET-MAD choosing the steps, 13 runs (182 to 189 atoms): 388 to 2,115 s each on 32 vCPUs (AMD EPYC, Intel Xeon).", "anneals by molecular dynamics, and relaxations with a learned potential, and not DFT, 10 runs (182 to 189 atoms): 63 to 149 s each on one shared H100.", "r²SCAN+rVV10 single point, with a search for lower electronic states, 14 runs (145 to 189 atoms): 1,313 to 3,756 s each on 32 vCPUs (AMD EPYC, Intel Xeon).", "r²SCAN+rVV10 relaxation, with the learned potential PET-MAD choosing the steps, 6 runs (145 to 152 atoms): 146 to 4,488 s each on 16 vCPUs (AMD EPYC, Intel Xeon).", "r²SCAN+rVV10 search for a saddle in the DFT code, with the learned potential PET-MAD choosing the steps, 10 runs (182 to 189 atoms): 861 to 14,316 s each on 32 vCPUs (AMD EPYC, Intel Xeon).", "r²SCAN+rVV10 search for a saddle in the DFT code, with the learned potential PET-MAD choosing the steps (189 atoms): 1,819 s on 60 vCPUs (AMD EPYC).", "r²SCAN+rVV10 single point, with a search for lower electronic states, 2 runs (189 atoms): 870 to 1,489 s each on 60 vCPUs (AMD EPYC).", "r²SCAN+rVV10 relaxation, with the learned potential PET-MAD choosing the steps (189 atoms): 1,523 s on 60 vCPUs (AMD EPYC).", "rev-vdW-DF2 single point, with a search for lower electronic states, 12 runs (145 to 189 atoms): 543 to 1,332 s each on 32 vCPUs (AMD EPYC, Intel Xeon).", "optB88-vdW single point, with a search for lower electronic states, 12 runs (145 to 189 atoms): 538 to 885 s each on 32 vCPUs (AMD EPYC, Intel Xeon).", "rev-vdW-DF2 single point of a molecule in the DFT code, with a search for lower electronic states (37 atoms): 31 s on 16 vCPUs (AMD EPYC).", "optB88-vdW single point of a molecule in the DFT code, with a search for lower electronic states (37 atoms): 23 s on 16 vCPUs (AMD EPYC).", "rev-vdW-DF2 single point, with a search for lower electronic states, 2 runs (189 atoms): 654 to 778 s each on 60 vCPUs (AMD EPYC).", "optB88-vdW single point, with a search for lower electronic states, 2 runs (189 atoms): 672 to 970 s each on 60 vCPUs (AMD EPYC)."]}